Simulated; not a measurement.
{"formula": "Fe8Al", "space_group": "I4/mmm", "property": "surface energy and work function", "of": {"face": "(1 1 0)", "terminations": ["Fe2Al, with 3 Fe at 2.02 Å beneath it as cut", "3 Fe, with 3 Fe at 1.98 Å beneath it as cut"]}, "method": {"name": "r²SCAN on a slab", "program": "dft", "known_error": "In our r²SCAN tests on four faces of Fe and Ni, work functions were 0.25 to 1.0 eV too low, and Fe's mean surface energy matched measurement; other magnets' are untested."}, "notes": ["The slab was started in the crystal's magnetic order, and no other was tried at the face.", "The surface stress is rough: in our test on one face of a metal, it went from 0.8 to 1.9 N/m with the mesh and the thickness.", "The moments are sizes, for each element's outermost atoms, however deep those lie. Each is within a sphere whose radius is about 0.4 of its atom's shortest bond, so a change in that bond at the face changes the value by that alone.", "The cut breaks 44.9 Fe–Fe (2.49 to 2.91 Å) and 22.5 Fe–Al (2.53 to 2.84 Å) bonds per nm², for the two new faces together.", "The slab's two sides differ, so its energy and stress are their means, and any pair of numbers is in the order of the terminations.", "The slab is bare and stoichiometric. A learned potential (PET-OMat) chose its cut and starting positions, from which r²SCAN relaxed it, with its middle held. A reconstruction may have been missed, and no other thickness was tried.", "The remaining notes are on the crystal's structure and ground state.", "r²SCAN puts the magnetic metals Cr, Fe and Co too low in energy beside many of their compounds, so one that has been made can seem unstable, most of all where that element is among its competing phases.", "r²SCAN can give a metal moments that are too large, or that the real one lacks, and can choose the wrong order."], "values": {"mean_surface_energy_J_per_m2": 2.27, "work_function_eV": [4.75, 4.83], "mean_tensile_surface_stress_averaged_over_directions_N_per_m": 1.7, "outer_atoms_move_out_from_slab_middle_A": [{"Al": -0.01, "Fe": -0.01}, {"Fe": -0.03}], "moment_within_spheres_of_topmost_atoms_μB": [{"Fe": 2.81}, {"Fe": 2.96}], "their_moment_within_spheres_in_the_crystal_μB": [{"Fe": 2.69}, {"Fe": 2.74}]}, "structure": {"cell": {"a": 8.531, "c": 2.953}, "sites": [["Fe", "8h", 0.3297, 0.3297, 0], ["Fe", "8i", 0.3329, 0, 0], ["Al", "2a", 0, 0, 0]], "relaxed_in": "r²SCAN", "starting_structure": "a calculated one from the Alexandria database", "slab": {"atoms": 18, "thickness_A": 12.1, "surface_cell": {"a": 2.95, "b": 6.21, "gamma": 76.2}}}, "ground_state": {"method": "r²SCAN", "program": "dft", "energy_above_hull_meV_per_atom": 28, "magnetic_order": "ferromagnetic"}, "run_times": {"this_property": ["The learned potential PET-OMat, first guess at the structure, which DFT may not use (9 atoms): 11 s on 4 vCPUs (Intel Xeon).", "The learned potential PET-OMat, screening and relaxations of candidate slabs, 3 runs (at most 96 atoms): from 61 s (1 face) to 2.3 min (12 faces) on 16 vCPUs (AMD EPYC), summing to 4.6 min.", "r²SCAN relaxation in a fixed cell, 3 runs (spin-polarised, cell with vacuum, 5 steps): from 80 s (18 atoms, 78 k-points) to 85 s (27 atoms, 65 k-points) on 16 vCPUs (AMD EPYC), summing to 4.1 min.", "r²SCAN single point, 6 runs (spin-polarised): from 37 s (9 atoms, 1,944 k-points) to 1.9 min (18 atoms, 171 k-points, cell with vacuum) on 16 vCPUs (AMD EPYC), summing to 7.2 min.", "Together these used 4.2 vCPU-hours.", "These runs were for 3 cuts of its faces together."]}}